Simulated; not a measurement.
{"formula": "CsCu2ICl2", "space_group": "P2_1/m", "property": "refractive index and optical absorption", "method": {"name": "r²SCAN+rVV10 by independent particles, moved to HSE06's gap, without excitons, local fields, phonons or spin–orbit coupling", "program": "dft", "known_error": "In our tests on 54 crystals with direct gaps over 1.2 eV, it missed the refractive index measured below the gap by 3% on average, while Abbe numbers were about a quarter too high, and absorption near the edge was often only half the measured."}, "notes": ["If p, d or f levels of I form a band edge, spin–orbit coupling mixes them, which can brighten a weak or forbidden transition, though not one that parity forbids, and can shrink the spread between polarisations.", "The onsets share the error of HSE06's gap. In our tests on 80 compounds of Cu or Ag, HSE06 missed the measured gap by 0.35 eV on average, and was usually too narrow.", "The remaining notes are on the crystal's structure and ground state.", "r²SCAN+rVV10 puts Cu's and Ag's filled d levels too high, so such a compound's gap is typically 1 to 2 eV too narrow, and can close."], "caution": "Some of these results are doubtful; see the notes after them.", "structure": {"cell": {"a": 7.481, "b": 5.538, "c": 8.487, "beta": 110.19}, "sites": [["Cs", "2e", 0.1654, 0.25, 0.3586], ["Cu", "4f", 0.3878, 0.5088, 0.8501], ["I", "2e", 0.7015, 0.25, 0.9151], ["Cl", "2e", 0.1226, 0.25, 0.7494], ["Cl", "2e", 0.6393, 0.25, 0.3839]], "relaxed_in": "r²SCAN+rVV10", "starting_structure": "a calculated one from the Materials Project"}, "values": {"refractive_index_at_long_wavelengths": 1.93, "electronic_permittivity": 3.72, "refractive_index_at_589_nm": 1.98, "refractive_index_at_589_nm_by_polarisation": {"at 47° from c": 1.95, "along b": 1.98, "at 26° from a": 2.01}, "birefringence_at_long_wavelengths": 0.048, "birefringence_at_589_nm": 0.06, "abbe_number": 25, "onset_of_direct_absorption_at_1_per_μm_eV": 4.0, "onset_above_band_gap_eV": 0.41, "onset_of_direct_absorption_at_10_per_μm_eV": 4.6, "direct_absorption_at_589_nm_per_μm": 0, "efficiency_of_an_ideal_solar_cell_0.5_μm_thick_by_direct_absorption_percent": 0.3}, "ground_state": {"method": "r²SCAN+rVV10", "program": "dft", "energy_above_hull_meV_per_atom": 0, "magnetic_order": "none"}, "notes_on_the_results": {"notes": ["Every transition is moved up by 1.11 eV, which makes the least direct gap 3.59 eV, as in HSE06. That is also its band gap.", "The transition across r²SCAN+rVV10's least direct gap, at Γ, is weak: its Kane energy 2|p|²/m is 0.23 eV, as a mean over polarisations. The first transition at that point whose mean Kane energy is 1 eV or more lies 1.48 eV higher.", "Direct absorption that is under 1 per μm, but can still matter in a thick piece, begins at the least direct gap of 3.59 eV.", "Some polarisation reaches 1 per μm at 3.85 eV, and at 4.25 eV all of them do, a spread of 0.40 eV. The first polarisation lies along b and the last at 40° from c, 90° apart.", "Up to 11 eV, the mean ε₂, smoothed, has peaks of 2.6 at 4.9 eV, 2.5 at 5.9 eV and 5.6 at 8.6 eV.", "Spin–orbit coupling, which is left out, narrows the least direct gap by 0.07 eV, and may move the onsets by as much."]}, "run_times": {"this_property": ["HSE06 single point with band energies (12 atoms, 36 k-points, bands at 6 k-points): 35 s on 16 vCPUs (AMD EPYC).", "r²SCAN+rVV10 single point with independent-particle optics, 2 runs (12 atoms, 54 k-points): 36 s (1 k-point for the optics, 23 empty bands) and 8.0 min (60 empty bands) on 4 vCPUs (AMD EPYC).", "Together these used 44 vCPU-minutes."]}}